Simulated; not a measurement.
{"formula": "DyCuOSe", "space_group": "P4/nmm", "property": "Seebeck coefficient against doping and temperature", "of": {"carriers": "holes"}, "method": {"name": "Boltzmann equation at a constant relaxation time, on r²SCAN's bands with spin–orbit coupling", "program": "VASP 6.6.1 and BoltzTraP2 26.3.1", "known_error": "In our only tests with gaps over 1 eV in r²SCAN, on three oxides and TiCoSb, whose gaps reach 2.2 eV, it fell short of all 14 measured coefficients, typically by a third. Our checks add no k-points between the lines that a note describes, so a value can occasionally be off by several times what they show, above all where many bands cross near an edge, as in a supercell."}, "notes": ["The bands are VASP's, with its own PAW files, since our DFT code can't give spin–orbit coupling with the PAW files that we made to hold 4f in the core. So their gap without the coupling can differ from the ground state's.", "Each mass is that of one parabolic band with as many holes and the same conductivity or Seebeck coefficient.", "The values without an axis are for grains of all orientations side by side.", "While one sign of carrier conducts, the coefficient depends on how the relaxation time changes with energy, and not on its length. The second set of values has scattering in proportion to the density of states, which in doped crystals missed measurements by more, nearly always falling short, and sometimes had the wrong sign.", "The highest power factor is sought among the dopings of 10¹⁷ to 10²¹ per cm³ that give the coefficient the carriers' own sign, and leave the Fermi level within 0.5 eV of the gap.", "Doping only moves the Fermi level in the static crystal's bands, which is crude at 10²¹ per cm³. Phonon drag and polarons are left out, and whether the crystal can be so doped or so heated isn't calculated.", "The remaining notes are on the crystal's structure and ground state.", "Dy is calculated as trivalent, with its 4f electrons held in the core, so their moment and levels are left out. Its PAW file is pslibrary's, regenerated with an added f projector that was set by agreement with VASP.", "r²SCAN puts Cu's and Ag's filled d levels too high, so such a compound's gap is typically 0.6 to 1.1 eV too narrow, and can close."], "values": {"net_doping_per_cm3": [1e+18, 1e+19, 1e+20, 1e+21], "seebeck_coefficient_microvolt_per_K": {"300 K": [526, 334, 177, 67], "600 K": [665, 468, 279, 120], "900 K": [730, 532, 337, 158]}, "seebeck_coefficient_with_scattering_by_density_of_states_microvolt_per_K": {"300 K": [416, 224, 75, 25], "600 K": [550, 354, 172, 59], "900 K": [630, 433, 243, 94]}, "seebeck_coefficient_by_axis_microvolt_per_K": {"a": {"300 K": [527, 336, 180, 69], "600 K": [669, 472, 282, 122], "900 K": [732, 534, 338, 158]}, "c": {"300 K": [511, 318, 151, 25], "600 K": [625, 427, 237, 90], "900 K": [701, 504, 310, 154]}}, "conductivity_over_relaxation_time_1e18_per_ohm_m_s": {"300 K": [0.03, 0.29, 2.6, 20], "600 K": [0.023, 0.23, 2.2, 18], "900 K": [0.019, 0.19, 1.8, 16]}, "conductivity_over_relaxation_time_by_axis_1e18_per_ohm_m_s": {"a": {"300 K": [0.04, 0.39, 3.5, 28], "600 K": [0.031, 0.31, 3.0, 25], "900 K": [0.026, 0.26, 2.6, 23]}, "c": {"300 K": [0.0096, 0.094, 0.8, 3.4], "600 K": [0.0058, 0.057, 0.52, 3.0], "900 K": [0.004, 0.04, 0.38, 2.8]}}, "undoped_seebeck_coefficient_microvolt_per_K": {"900 K": -588}, "undoped_seebeck_coefficient_with_scattering_by_density_of_states_microvolt_per_K": {"900 K": -915}, "undoped_seebeck_coefficient_by_axis_microvolt_per_K": {"a": {"900 K": -530}, "c": {"900 K": -843}}, "undoped_conductivity_over_relaxation_time_1e18_per_ohm_m_s": {"900 K": 0.00021}, "undoped_conductivity_over_relaxation_time_by_axis_1e18_per_ohm_m_s": {"a": {"900 K": 0.00025}, "c": {"900 K": 0.00012}}, "undoped_carriers_of_each_sign_per_cm3": {"900 K": 2100000000000000.0}, "fermi_level_below_the_valence_band_top_eV": {"300 K": [-0.08, -0.02, 0.05, 0.18], "600 K": [-0.25, -0.13, 0.0, 0.16], "900 K": [-0.45, -0.27, -0.08, 0.13]}, "conductivity_mass_in_electron_masses": {"300 K": [0.94, 0.96, 1.1, 1.4], "600 K": [1.2, 1.2, 1.3, 1.6], "900 K": [1.5, 1.5, 1.5, 1.8]}, "seebeck_mass_in_electron_masses": {"300 K": [1.3, 1.3, 1.7, 2.3], "600 K": [1.9, 1.9, 2.0, 2.3], "900 K": [2.1, 2.1, 2.1, 2.2]}, "highest_power_factor_over_relaxation_time_1e10_W_per_m_K2_s": {"300 K": 10, "600 K": 26, "900 K": 40}, "doping_at_that_power_factor_per_cm3": {"300 K": 4e+20, "600 K": 7e+20, "900 K": 9e+20}, "seebeck_coefficient_at_that_power_factor_microvolt_per_K": {"300 K": 109, "600 K": 146, "900 K": 163}, "gap_of_these_bands_eV": 1.65}, "structure": {"origin_choice": 2, "cell": {"a": 3.861, "c": 8.726}, "sites": [["Dy", "2c", 0.25, 0.25, 0.3716], ["Cu", "2a", 0.75, 0.25, 0], ["O", "2b", 0.75, 0.25, 0.5], ["Se", "2c", 0.25, 0.25, 0.8177]], "relaxed_in": "r²SCAN", "starting_structure": "a calculated one from the Materials Project"}, "ground_state": {"method": "r²SCAN", "program": "our DFT code", "energy_above_hull_meV_per_atom": 10, "magnetic_order_without_4f_moments": "none"}, "notes_on_the_results": {"notes": ["The bands have a gap of 1.65 eV, against a gap of 1.72 eV without spin–orbit coupling. The 4f electrons of Dy are held in the core. That leaves out their moments, which would scatter the carriers, and their levels, which may lie in the gap and trap them.", "Within 0.3 eV of their top, the valence bands have maxima at Γ (one valley) and at Γ (one valley, 0.12 eV lower).", "The sums count the calculated bands' states within 1.2 eV of the band edges, with BoltzTraP2's limit on the Fermi function's argument (fd._FD_XMAX) set to 60. For the second set, our script finds the mean squared velocity at each energy in bins of 0.005 meV, on up to eight randomly shifted k-meshes.", "BoltzTraP2 interpolated the bands from 307 k-points that symmetry leaves distinct, and misses further points near the edges by about 1 meV. The crystal's lattice planes lie up to 8.7 Å apart, so each k-point near a band edge was put on a line of 12 across the zone, at right angles to those planes. As a check, the sums were repeated with lines of half as many, and with a Fourier series that is smoother from one line to the next, each time with other random shifts. That changes the given tables of Seebeck coefficients and conductivities by 1% or less, with a coefficient's size taken as at least 86 μV/K and at most 500.", "The undoped values hang on the gap, and the coefficient above all on the assumption that electrons and holes have the same relaxation time. At 900 K they hold only for a perfect crystal, since a real one's defects can outnumber so few carriers. At 300 and 600 K so few carriers cross the gap that they aren't given."]}, "run_times": {"this_property": ["VASP, r²SCAN single point, 2 runs (8 atoms): 61 s (75 k-points, light settings) and 70 s (144 k-points) on 4 vCPUs (AMD EPYC).", "VASP, r²SCAN single point with band energies (8 atoms, 72 k-points, bands at 66 k-points): 2.8 min on 4 vCPUs (AMD EPYC).", "VASP, r²SCAN+SOC single point with band energies, 4 runs (8 atoms, 72 k-points): from 4.1 min (bands at 40 k-points) to 23 min (bands at 197 k-points) on 16 vCPUs, summing to 37 min.", "BoltzTraP2, band interpolation and Boltzmann transport, 3 runs (8 atoms, 6 bands): from 14 s to 25 s (both of those: 307 irreducible k-points) on 4 vCPUs (Intel Xeon), summing to 61 s.", "BoltzTraP2, band interpolation and search for valleys (8 atoms, 6 bands, 116 irreducible k-points): 2 s on 4 vCPUs (AMD EPYC).", "Together these used 10 vCPU-hours."]}}